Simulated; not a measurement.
{"formula": "NaPu2F7", "space_group": "R-3m", "property": "band gap", "method": {"name": "HSE06, without phonons or spin–orbit coupling", "program": "dft", "known_error": "We have no test on such magnets, and in our tests on four magnetic dioxides of actinides HSE06 missed the measured gap by 0.3 eV on average."}, "notes": ["Whether the gap is direct is judged in the zone of the magnetic cell, which is twice as large as the crystal's primitive cell and folds its bands.", "Spin–orbit coupling, which is left out, splits a partly filled f shell, and may change this gap markedly.", "The remaining notes are on the crystal's structure and ground state.", "A partly filled 5f shell has several states in r²SCAN, and a calculation can end in one that is up to 0.1 eV per atom above the lowest, with another gap and another ranking of the magnetic orders.", "r²SCAN puts the filled 5f levels of plutonium too high and the empty ones too low, so the real gap may be much wider than r²SCAN's, as it was by 1.5 to 2 eV in our tests of three dioxides.", "r²SCAN can choose the wrong magnetic order, or give one to a crystal that really has none."], "caution": "The crystal's structure or ground state is in some doubt; see the notes after the results.", "values": {"band_gap_eV": 3.83, "gap_type": "direct", "least_direct_gap_eV": 3.83, "band_gap_with_spin_orbit_eV": null}, "structure": {"cell": {"a": 4.121, "c": 32.2}, "sites": [["Na", "3a", 0, 0, 0], ["Pu", "6c", 0, 0, 0.4288], ["F", "3b", 0, 0, 0.5], ["F", "6c", 0, 0, 0.0774], ["F", "6c", 0, 0, 0.2239], ["F", "6c", 0, 0, 0.3602]], "relaxed_in": "r²SCAN", "starting_structure": "a calculated one from the Alexandria database"}, "ground_state": {"method": "r²SCAN", "program": "dft", "energy_above_hull_meV_per_atom": 61, "band_gap_eV": 1.22, "band_gap_with_spin_orbit_eV": 0.98, "magnetic_order": "antiferromagnetic"}, "notes_on_the_results": {"notes": ["HSE06 with spin–orbit coupling isn't set up here for magnets. The change that the coupling makes in r²SCAN would leave a gap of 3.59 eV, but what it does to this partly filled shell there needn't hold in HSE06.", "The remaining notes are on the crystal's structure and ground state.", "The ground state's moments on plutonium are the spins alone, without the orbital moments that spin–orbit coupling brings. The real moments on plutonium, and their order, may be quite different, or they may vanish."]}, "run_times": {"this_property": ["HSE06 single point with band energies, 2 runs (20 atoms, 25 k-points, bands at 5 k-points, spin-polarised): 4.5 to 4.9 min each on 16 vCPUs (Intel Xeon).", "PBEsol+U single point, 2 runs (20 atoms, 10 k-points, spin-polarised): 14 to 19 s each on 4 vCPUs (Intel Xeon).", "PBEsol+U search for the lowest filling of the orbitals (20 atoms, 10 k-points, spin-polarised, light settings): 2.0 min on 4 vCPUs (Intel Xeon).", "Together these used 2.7 vCPU-hours."]}}